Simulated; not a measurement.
{"formula": "Mg5Sn4Bi", "space_group": "P4/mmm", "property": "plasma frequency and Fermi velocity", "method": {"name": "r²SCAN", "program": "The DFT code and BoltzTraP2 26.3.1", "known_error": "In our tests on 28 metals, its plasma frequencies missed the measured ones by 13% in the median and were mostly too high, most of all in the magnets Fe and FeSn, at 1.7 and 2.6 times the measured."}, "notes": ["BoltzTraP2 interpolated the bands from 9906 irreducible k-points. The sums over the Fermi surface are at 300 K, without spin–orbit coupling. The plasma frequency is Drude's, unscreened. All electrons are taken to have one mean free path λ, which isn't calculated. Correlations that make electrons heavier are left out.", "The remaining notes are on the crystal's structure and ground state.", "r²SCAN puts grey tin, the reference for Sn, about 0.1 eV per atom too far below white tin, the metal (against the real difference in Mehl et al., arXiv:2010.07168). So a metal's formation energy can be about 0.1 eV too high for each Sn atom, as our fit to measured intermetallics also finds, with a wide scatter. That changes its energy above the hull only where elemental Sn is a competing phase."], "structure": {"cell": {"a": 3.373, "c": 21.204}, "sites": [["Mg", "1a", 0, 0, 0], ["Mg", "2g", 0, 0, 0.1971], ["Mg", "2g", 0, 0, 0.3929], ["Sn", "2h", 0.5, 0.5, 0.0986], ["Sn", "2h", 0.5, 0.5, 0.296], ["Bi", "1d", 0.5, 0.5, 0.5]], "relaxed_in": "r²SCAN", "starting_structure": "a calculated one from the Alexandria database"}, "values": {"plasma_frequency_eV": 8.66, "rms_fermi_velocity_1e5_m_per_s": 13.2, "resistivity_times_mean_free_path_1e-16_ohm_m2": 9.19, "lowest_plasma_frequency_eV": 6.2, "highest_plasma_frequency_eV": 9.66, "resistivity_times_mean_free_path_along_best_axis_1e-16_ohm_m2": 7.77, "resistivity_times_mean_free_path_along_worst_axis_1e-16_ohm_m2": 14.4}, "ground_state": {"method": "r²SCAN", "program": "dft", "energy_above_hull_meV_per_atom": 149, "magnetic_order": "none"}, "notes_on_the_results": {"notes": ["The plasma frequency is 9.66 eV in the ab plane and 6.20 along c, with a root mean square of 8.66. On their own k-mesh, these sums have 0.39 states per eV and atom at the Fermi level.", "The resistivity times λ is 7.77 × 10⁻¹⁶ Ω m² in the ab plane and 14.4 along c, with a harmonic mean of 9.19."]}, "run_times": {"this_property": ["r²SCAN single point with band energies (10 atoms, 196 k-points, bands at 56 k-points): 15 s on 4 vCPUs (AMD EPYC).", "r²SCAN single point with band energies, 17 runs (10 atoms, 196 k-points): from 11 s (bands at 108 k-points) to 69 s (bands at 1,982 k-points) on 16 vCPUs (AMD EPYC), summing to 11 min.", "BoltzTraP2, band interpolation and Boltzmann transport, 5 runs (10 atoms, 11 bands): from 18 s (108 irreducible k-points) to 27 s (1,410 irreducible k-points) on 4 vCPUs (Intel Xeon), summing to 1.8 min.", "BoltzTraP2, band interpolation and Boltzmann transport, 2 runs (10 atoms, 11 bands): 1.8 min (3,885 irreducible k-points) and 9.7 min (9,906 irreducible k-points) on 32 vCPUs (AMD EPYC).", "Together these used 9.1 vCPU-hours."]}}